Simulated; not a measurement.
{"formula": "Ti3Al2Sn", "space_group": "Cmmm", "property": "plasma frequency and Fermi velocity", "method": {"name": "r²SCAN", "program": "The DFT code and BoltzTraP2 26.3.1", "known_error": "In our tests on 28 metals, its plasma frequencies missed the measured ones by 13% in the median and were mostly too high, most of all in the magnets Fe and FeSn, at 1.7 and 2.6 times the measured."}, "notes": ["BoltzTraP2 interpolated the bands from 3449 irreducible k-points. The sums over the Fermi surface are at 300 K, without spin–orbit coupling. The plasma frequency is Drude's, unscreened. All electrons are taken to have one mean free path λ, which isn't calculated. Correlations that make electrons heavier are left out.", "These are the figures of the magnetic order that is given, and can change much with that order."], "caution": "The crystal's structure or ground state is in some doubt; see the notes after the results.", "structure": {"cell": {"a": 4.052, "b": 12.19, "c": 4.137}, "sites": [["Ti", "2a", 0, 0, 0], ["Ti", "4i", 0, 0.3304, 0], ["Al", "4j", 0, 0.1732, 0.5], ["Sn", "2c", 0.5, 0, 0.5]], "relaxed_in": "r²SCAN", "starting_structure": "a calculated one from the Alexandria database"}, "values": {"plasma_frequency_eV": 3.45, "rms_fermi_velocity_1e5_m_per_s": 3.81, "resistivity_times_mean_free_path_1e-16_ohm_m2": 17.0, "lowest_plasma_frequency_eV": 2.7, "highest_plasma_frequency_eV": 3.88, "resistivity_times_mean_free_path_along_best_axis_1e-16_ohm_m2": 13.4, "resistivity_times_mean_free_path_along_worst_axis_1e-16_ohm_m2": 27.6}, "ground_state": {"method": "r²SCAN", "program": "dft", "energy_above_hull_meV_per_atom": 38, "magnetic_order": "antiferromagnetic", "kind_of_order_is_decided_in_this_method": false}, "notes_on_the_results": {"notes": ["The plasma frequency is 3.88 eV along a, 3.66 along b and 2.70 along c, with a root mean square of 3.45. On their own k-mesh, these sums have 0.54 states per eV and atom at the Fermi level.", "The resistivity times λ is 13.4 × 10⁻¹⁶ Ω m² along a, 15.2 along b and 27.6 along c, with a harmonic mean of 17.0.", "The remaining notes are on the crystal's structure and ground state.", "The magnetic order is undecided, since the lowest states are too close to rank with confidence. Only some starts reach its moments, and DFT often gives such a metal moments that the real one lacks, so this one's may not be real."]}, "run_times": {"this_property": ["r²SCAN single point with band energies, 13 runs (12 atoms, 432 k-points, spin-polarised): from 22 s (bands at 76 k-points) to 51 s (bands at 320 k-points) on 16 vCPUs (AMD EPYC), summing to 8.3 min.", "BoltzTraP2, band interpolation and Boltzmann transport, 4 runs (12 atoms, 14 bands): from 5 s (76 irreducible k-points) to 13 s (1,272 irreducible k-points) on 4 vCPUs (Intel Xeon), summing to 28 s.", "BoltzTraP2, band interpolation and Boltzmann transport (12 atoms, 14 bands, 3,449 irreducible k-points): 70 s on 32 vCPUs (AMD EPYC).", "Together these used 2.9 vCPU-hours."]}}